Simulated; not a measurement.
{"formula": "La4AsTe2Se", "space_group": "P2/m", "property": "optical response and colour of a metal", "method": {"name": "r²SCAN+rVV10", "program": "dft", "known_error": "In our tests on 21 metals, its reflectance near 633 nm missed the measured one by 4 percentage points in the median, but by 19 to 28 in copper, TiN and AuAl₂, and in an earlier test by 38 in VN."}, "notes": ["The spectrum is that of independent particles, without local fields or spin–orbit coupling. The free electrons' damping isn't calculated, but taken as 0.1 eV. The transitions between bands are smeared by 0.1 eV, and their lifetimes, which would smooth peaks and dips, are left out.", "A reflectance is a flat surface's at normal incidence, and the colour is that of its mirror reflection in daylight. They and ε are means over polarisations. The film is free-standing and has that mean ε, and the sunlight is AM1.5G. The sphere is far smaller than the wavelength, and a value for a range is a mean over photon energy. The dip is the lowest clear local minimum from 390 to 750 nm, and its place is only rough.", "r²SCAN+rVV10 misplaces the f levels of La, so the transitions from or to them are unreliable.", "The lowest plasmon is taken as the first energy at which ε₁ rises through zero with an ε₂ under 2, or under 5 if that zero is sharp. The strongest peak of energy loss can lie far higher."], "values": {"unscreened_plasma_energy_of_free_electrons_eV": 3.09, "least_unscreened_plasma_energy_over_polarisations_eV": 2.61, "polarisation_of_plasmon_and_onset": "in the direction in which the crystal conducts best", "lowest_plasmon_eV": 1.69, "interband_onset_eV": null, "width_of_clear_window_above_plasmon_eV": 0.0, "reflectance_percent": {"450 nm": 23, "550 nm": 19, "633 nm": 12, "650 nm": 11}, "permittivity_at_633_nm": {"ε1": 3.0, "ε2": 2.2}, "dip_in_reflectance": {"wavelength_nm": 670, "reflectance_percent": 11}, "interband_ε2": {"0.5 eV": 40, "0.75 eV": 28, "1 eV": 9.6, "1.25 eV": 4.0, "1.5 eV": 2.5, "2 eV": 2.1, "3 eV": 4.2, "5 eV": 8.6}, "colour_CIELAB": {"L*": 50, "a*": -7, "b*": -9, "C*": 12}, "sunlight_absorbed_by_an_opaque_piece_percent": 57, "daylight_through_a_10_nm_film_percent": 71, "width_of_hyperbolic_range_eV": 0.0, "absorption_of_a_small_sphere_in_water_um2_per_um3": {"400 to 700 nm": 11, "700 to 1350 nm": 23}, "mean_interband_ε2_from_800_to_2500_nm": 14}, "structure": {"cell": {"a": 7.647, "b": 4.412, "c": 7.826, "beta": 108.92}, "sites": [["La", "2m", 0.2549, 0, 0.7769], ["La", "2n", 0.2367, 0.5, 0.2219], ["As", "1a", 0, 0, 0], ["Te", "1f", 0, 0.5, 0.5], ["Te", "1g", 0.5, 0, 0.5], ["Se", "1e", 0.5, 0.5, 0]], "relaxed_in": "r²SCAN+rVV10", "starting_structure": "a calculated one from the Alexandria database"}, "ground_state": {"method": "r²SCAN+rVV10", "program": "dft", "energy_above_hull_meV_per_atom": 0, "magnetic_order": "none"}, "notes_on_the_results": {"notes": ["The free electrons' plasma energy is 3.09 eV (3.4 along a, 3.2 along b and 2.6 perpendicular to the ab plane). The plasmon is given for light polarised in the direction in which the crystal conducts best. With the transitions between bands, the lowest plasmon lies at 1.69 eV, where that polarisation's ε₁ rises through zero and ε₂, with the free electrons' part, is 2.0.", "Up to 8 eV, the mean ε₂ of the transitions between bands has a local peak of 8.7 at 5.2 eV. For light polarised in the direction in which the crystal conducts best, the ε₂ of the transitions between bands is already over 1 at 0.3 eV, the lowest energy that is looked at, so no onset is given. It is over 1 at the plasmon, so no clear window, in which it would stay under 1, opens there.", "Between 0.5 and 5 eV, a small sphere of it in water absorbs with its most prominent peak at 1.46 eV, where its cross-section for each volume is 60 μm² per μm³ and ε is −3.3 + 2.1i. The sphere's plasmon needs ε₁ near −3.5 and a small ε₂.", "From 0.47 eV to 0.75 eV, ε₁ is negative for one polarisation and positive for another, and that is the widest of several such stretches. But to count as hyperbolic it has to be larger in size than ε₂ in both, and no such range is 0.05 eV wide. Within that stretch it comes nearest at 0.56 eV, where ε is −67 + 38i along b and 19 + 23i perpendicular to the ab plane."]}, "run_times": {"this_property": ["r²SCAN+rVV10 single point with independent-particle optics (8 atoms, 240 k-points, 116 empty bands, k·p interpolation between the k-points): 18 min on 16 vCPUs (AMD EPYC)."]}}